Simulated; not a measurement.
{"formula": "Mn4GeP", "space_group": "Pnma", "property": "relaxed structure and formation energy", "method": {"name": "r²SCAN", "program": "dft", "known_error": "On magnetic metals in our tests, it missed measured formation enthalpies by 0.08 eV per atom and volumes by 2% on average. Its competing phases and elements may have used any of our builds. Put on one zero, their energies agreed within 0.13 meV per atom in nine of ten, but about one magnetic run in fifty ended in another state."}, "notes": ["A learned potential took the relaxation's first steps, and DFT finished it. No distortion of lower symmetry was looked for, except any that an order of spins or orbitals brings, so the crystal may be unstable against one.", "The hull is built from a list of measured and predicted phases of these elements, in the same method. Most of those were relaxed by a learned potential and then loosely by DFT, which in a few left the potential's cell as it was.", "In our tests the cohesive energies of 22 transition metals missed by 0.4 eV per atom on average, and a compound carries its elements' errors in proportion.", "The states at the Fermi level are averaged over about 0.1 eV.", "A label such as Mn1 counts that element's sites, in the structure's order.", "Our list of phases has no other structure of this formula, so none was compared.", "r²SCAN can give a metal moments that are too large, or that the real one lacks, and can choose the wrong order.", "r²SCAN's large moments on Mn made several metals' volumes over 5% too large in our tests."], "values": {"formation_energy_eV_per_atom": -0.383, "energy_above_hull_meV_per_atom": 4, "cohesive_energy_eV_per_atom": 3.75, "band_gap_eV": 0.0, "states_at_fermi_level_per_eV_per_atom": 0.3, "unenhanced_sommerfeld_coefficient_mJ_per_K2_per_mol_of_atoms": 0.72, "density_g_per_cm3": 6.47, "volume_Å3_per_atom": 13.84, "magnetic_order": "ferrimagnetic", "kind_of_order_is_decided_in_this_method": true, "net_moment_μB_per_formula_unit": 1.62, "dimensions_of_bonding": 3, "is_polar": false, "nearest_neighbours_Å": {"Mn–P": 2.37, "Mn–Ge": 2.42}, "neighbours": {"Mn1": "3 P at 2.37 Å, 1 Ge at 2.46 Å and 8 Mn at 2.61 to 2.88 Å", "Mn2": "1 P at 2.61 Å, 4 Ge at 2.64 Å and 6 Mn (2 at 2.80, 2 at 2.88 and 2 at 2.89 Å)", "Mn3": "2 P at 2.37 Å, 2 Ge at 2.42 and 2.48 Å and 8 Mn at 2.62 to 3.02 Å", "Mn4": "3 P at 2.54 Å, 2 Ge at 2.70 Å and 8 Mn at 2.86 to 3.03 Å", "Ge": "9 Mn at 2.42 to 2.70 Å", "P": "9 Mn (5 at 2.37, 3 at 2.54 and 1 at 2.61 Å)"}, "shortest_distances_of_other_pairs_Å": {"Ge–Ge": 3.58}, "lowest_mixture_of_other_formulas": [{"formula": "Mn6Ge2P", "space_group": "P-62m", "share_of_atoms": 0.75, "formation_energy_eV_per_atom": -0.332, "structure_is_by_analogy": true}, {"formula": "Mn2P", "space_group": "Pnma", "share_of_atoms": 0.25, "formation_energy_eV_per_atom": -0.553, "structure_is_by_analogy": true}], "energy_above_that_mixture_meV_per_atom": 4}, "structure": {"cell": {"a": 6.352, "b": 3.583, "c": 14.594}, "sites": [["Mn", "4c", 0.0006, 0.25, 0.0648], ["Mn", "4c", 0.0331, 0.25, 0.7881], ["Mn", "4c", 0.1394, 0.25, 0.3481], ["Mn", "4c", 0.1447, 0.25, 0.5549], ["Ge", "4c", 0.2666, 0.25, 0.1873], ["P", "4c", 0.2441, 0.25, 0.9415]], "relaxed_in": "r²SCAN", "before_relaxation": {"source": "a calculated one from the Alexandria database", "space_group": "Pnma", "cell": {"a": 6.358, "b": 3.276, "c": 14.528}, "sites": [["Mn", "4c", 0.0009, 0.25, 0.0631], ["Mn", "4c", 0.0504, 0.25, 0.7912], ["Mn", "4c", 0.1298, 0.25, 0.349], ["Mn", "4c", 0.1336, 0.25, 0.557], ["Ge", "4c", 0.2548, 0.25, 0.1872], ["P", "4c", 0.25, 0.25, 0.9439]]}}, "notes_on_the_results": {"notes": ["Through their 3 P, Mn1 and Mn4 each share edges with 4 Mn, and corners with 16 Mn (Mn–P–Mn 68 to 145°). Through its 1 P, Mn2 shares corners with 8 Mn (Mn–P–Mn 68 to 135°). Through its 2 P, Mn3 shares edges with 2 Mn, and corners with 12 Mn (Mn–P–Mn 71 to 145°). That count leaves out Ge.", "The formation energy is relative to antiferromagnetic δ-Mn (lower in r²SCAN than its usual form), diamond Ge and black P (measured enthalpies usually start from red P or else from white P, which lies higher).", "The Mn₂P in the mixture lies 18 meV per atom below a measured form, which is in space group P-62m (COD 1539073)."]}, "run_times": {"relaxation_and_ground_state": ["The learned potential PET-OMat, first guess at the structure, which DFT may not use (24 atoms): 12 s on 4 vCPUs (AMD EPYC).", "r²SCAN single point, 2 runs (24 atoms, spin-polarised): 38 s (30 k-points) and 43 s (36 k-points) on 4 vCPUs (Intel Xeon).", "r²SCAN single point, 78 runs (spin-polarised): from 10 s (24 atoms, 144 k-points, light settings) to 2.3 min (48 atoms, 72 k-points, light settings) on 16 vCPUs, summing to 45 min.", "r²SCAN relaxation, 7 runs (spin-polarised): from 27 s (24 atoms, 140 k-points, 6 steps) to 3.2 min (48 atoms, 64 k-points, 8 steps) on 16 vCPUs, summing to 9.4 min.", "r²SCAN single point with band energies (24 atoms, 294 k-points, bands at 149 k-points, spin-polarised): 46 s on 16 vCPUs (AMD EPYC).", "Together these used 15 vCPU-hours."]}}